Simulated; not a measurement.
{"formula": "Sr4Ge2Bi5", "space_group": "P2/m", "property": "Bader charges", "method": {"name": "r²SCAN+rVV10, with Bader's analysis of the density", "program": "our DFT code", "known_error": "In our tests on over 100 crystals, our DFT code's and VASP's mean charges of an element differed by 0.01 e in the median, and by about 0.3 e at most, in perchlorates, where our DFT code's match a calculation with all the electrons."}, "notes": ["Sites are numbered by element in the order of the structure's list, and are given only where an element's atoms differ by 0.05 e or more.", "A Bader charge is not an oxidation state: in a salt it's usually smaller, and in an alloy it also counts how the atoms share the space.", "Our own script averages the atoms' charges, and gives any maximum of the density on a bond between two like atoms of a non-metal or metalloid to those atoms.", "Electrons between the atoms, as in an electride, count as an atom's unless the density has a maximum there.", "The values leave out spin–orbit coupling."], "values": {"mean_charges_e": {"Sr": 1.37, "Ge": -0.91, "Bi": -0.73}, "charges_of_unlike_sites_e": {"Bi1": -0.75, "Bi2": -0.7, "Bi3": -0.76}, "mean_basin_volumes_Å3": {"Sr": 21.0, "Ge": 30.5, "Bi": 41.7}}, "structure": {"cell": {"a": 7.906, "b": 4.648, "c": 9.674, "beta": 95.8}, "sites": [["Sr", "2m", 0.2626, 0, 0.5801], ["Sr", "2m", 0.2907, 0, 0.134], ["Ge", "2n", 0.4255, 0.5, 0.3792], ["Bi", "1b", 0, 0.5, 0], ["Bi", "2n", 0.0526, 0.5, 0.3342], ["Bi", "2n", 0.3551, 0.5, 0.8474]], "relaxed_in": "r²SCAN+rVV10", "starting_structure": "a calculated one from the Alexandria database"}, "ground_state": {"method": "r²SCAN+rVV10", "program": "our DFT code", "energy_above_hull_meV_per_atom": 69, "magnetic_order": "none"}, "run_times": {"this_property": ["Our DFT code, r²SCAN+rVV10 single point with Bader charges (11 atoms, 252 k-points): 23 s on 16 vCPUs (AMD EPYC)."]}}